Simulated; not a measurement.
{"what": "Modifying a surface, as before an etch: added F, on bare Ru(10-10)", "coverage": "12 F atoms in the cell, which is 13.1 per nm², or 3/2 for each (1×1) cell of the unreconstructed face", "series": "The coverage changes, through 1, 2, 4, 6, 8, 12, 16 and 24 in the cell.", "method": "Plane-wave PAW DFT in our DFT code, with a smooth cutoff centred on 570 eV, a shifted 3×4 mesh, a dipole correction, and Gaussian smearing of 0.2 eV, extrapolated to zero. Slabs and gases were relaxed in r²SCAN+rVV10. RPBE and rev-vdW-DF2 are single points on the r²SCAN+rVV10 structures and lattice, and of those only rev-vdW-DF2 has dispersion. The cell keeps the untreated lattice, so a modified layer can be strained. Energies have no zero-point, thermal or spin–orbit terms, and none is a barrier. Each slab's energy had a search for lower electronic states, spin-polarised ones included. Each gas is the lowest of a few shapes, in each functional's own lowest spin, which needn't be the measured ground state.", "starting_surface": "Ru₆₄, over 91.7 Å². The slab was cut from the bulk crystal, with 8 atomic layers. The lowest 2 are held at the bulk's places.", "search": "Basin hopping with short anneals, on the learned potentials PET-MAD-XS and PET-MAD-S (1.6), which have no spin, tried 16,089 structures, with the added atoms on the surface, in its bonds and beneath it. From the lowest, 200 more were tried on another learned potential. The lowest structures with other added elements were also tried here, first on a learned potential. The surface's own atoms could move, but none was added or lost. A structure didn't count if a molecule had come off, if two like added atoms had bonded, if one lay among the held atoms, or if it stood over 6 Å above the starting top. DFT calculated 20 of them and relaxed 9, with PET-MAD-S choosing the optimiser's steps. The lowest in this cell needn't be the real surface's form, nor one that it can reach.", "known_errors": "This kind's check against measurements passed for structures, and missed for energies and levels. In r²SCAN+rVV10, 25 bond lengths of adatoms on metals, Si and Ge were off by a mean 1.3% (0.03 Å), and the commonest site was right in all 30 layers, though for I on Ni(100) the lowest structure was a rebuilt one, and not the measured overlayer. It overbound H, O, Cl and I on metals by a mean 12% of the bond to the free atom (0.41 eV in 14 cases, against a mark of 8%), and by 28% in the four with a halogen. On those 14, rev-vdW-DF2 erred by 12% and RPBE by 5%. They take the lowest calculated coverage, which can be below the measured one. In r²SCAN+rVV10, eight changes of a work function, ionisation energy or electron affinity were off by a mean 38% (0.51 eV, against a mark of 25%), and 11 of 12 measured signs were right. The largest error was 87% (2.6 eV), for O on diamond, where the search found a rebuilt layer that the real surface needn't have. Against nine measured enthalpies of reactions among main-group gases, the bare electronic energies were off by a mean 2% (0.16 eV) in r²SCAN+rVV10, 8% in RPBE, 5% in rev-vdW-DF2 and 2% in HSE06. Against four of tungsten's fluorides, which also lack spin–orbit coupling, r²SCAN+rVV10 overbound by a mean 7% (0.9 eV). Removal energies haven't been checked against measurements, and aren't etch rates. They can jump by several eV between coverages, with how well the hole heals. Of about 1,600 whose remaining atoms another calculation also reached, a fifth were over 10% lower with the rest in its lowest known form. RPBE's removal energies can be far below the others'. In one test each on Si, TiN and HfO₂, relaxing the slabs in RPBE at its own volume raised them by 1, 5 and 19% (up to 0.65 eV), which closed under a fifth of that difference. A second search, twice as hard and from another seed, ended over 0.05 eV a cell above or below the first in 3 of 78 plain overlayers, and in 33 of 76 rebuilt layers. Those 33 differed by a median 3% of the mean reaction energy (0.04 eV), and four by over 10%. On the same structures and one k-point, VASP differed from our DFT code by a mean 0.7% in both 173 reaction energies (0.01 eV) and 100 removal energies (0.03 eV).", "doubts": ["Some of these results are doubtful; see the notes after them."], "lowest_structure_in_r²SCAN+rVV10": "The added atoms lie on the surface, and break none of its back bonds.", "reaction_energies_eV (negative is downhill)": [{"reaction": "1/2 F₂(g) → F(surface)", "mean_from_the_starting_surface": {"r²SCAN+rVV10": -3.25, "RPBE": -2.59, "rev-vdW-DF2": -2.99}, "methods_on_its_sign": "they agree", "mean_from_8_to_12_in_the_cell": {"r²SCAN+rVV10": -2.97, "RPBE": -2.17, "rev-vdW-DF2": -2.7}}, {"reaction": "F(g) → F(surface)", "mean_from_the_starting_surface": {"r²SCAN+rVV10": -4.11, "RPBE": -3.57, "rev-vdW-DF2": -4.17}, "methods_on_its_sign": "they agree"}, {"reaction": "HF(g) → F(surface) + 1/2 H₂(g)", "mean_from_the_starting_surface": {"r²SCAN+rVV10": -0.44, "RPBE": 0.11, "rev-vdW-DF2": -0.28}, "methods_on_its_sign": "they disagree, though the two with dispersion agree"}], "taking_off_an_atom": {"about": "The energy to take one atom of the surface into the gas, alone or with ligands from within 5 Å. PET-MAD-S ranked up to 12 unlike atoms that have enough within that reach, mostly with only their own and the nearest others, and DFT relaxed what the easiest of those left behind. That had no further search, so each value is an upper bound on its reaction's energy in this cell. A lone atom was taken from a modified site. Bonds and moves are net changes, since a like atom can drop into the hole. Only these products were tried.", "from_this_surface": [{"leaves_as": "Ru(g)", "its_unpaired_electrons_in_r²SCAN+rVV10": 4, "energy_eV": {"r²SCAN+rVV10": 6.44, "RPBE": 5.34, "rev-vdW-DF2": 6.79}, "methods_on_the_sign": "they agree", "bonds_cut": {"Ru–Ru": 8, "Ru–F": 2}, "atoms_tried": 11, "largest_move_of_the_rest_Å": 0.62, "doubts": ["Some of these results are doubtful; see the notes after them."], "notes_on_the_results": {"doubts": ["It's magnetic in r²SCAN+rVV10 (9.0 μB over all atoms) but hardly or not at all in RPBE, so that may be r²SCAN's known excess of magnetism."]}}, {"leaves_as": "RuF₄(g)", "its_unpaired_electrons_in_r²SCAN+rVV10": 4, "energy_eV": {"r²SCAN+rVV10": 5.21, "RPBE": 2.44, "rev-vdW-DF2": 4.89}, "methods_on_the_sign": "they agree", "bonds_cut": {"Ru–Ru": 8, "Ru–F": 9}, "net_bonds_gained_by_the_rest": {"Ru–F": 1}, "its_ligands": "It had 3 of its 4 ligands, but by the net change it left 1 of those behind, and took 2 from other atoms.", "atoms_tried": 12, "largest_move_of_the_rest_Å": 0.67, "doubts": ["Some of these results are doubtful; see the notes after them."], "with_the_rest_in_its_lowest_known_form": {"about": "Another calculation reached a lower structure of the remaining atoms, by taking Ru off the surface with added F (8 in the cell). Getting there from this one may take several hops, which weren't calculated, or only another order of the spins.", "energy_eV": {"r²SCAN+rVV10": 4.8, "RPBE": 1.79, "rev-vdW-DF2": 4.43}, "doubts": ["Some of these results are doubtful; see the notes after them."], "notes_on_the_results": {"doubts": ["It's magnetic in r²SCAN+rVV10 (12.7 μB over all atoms) but hardly or not at all in RPBE, so that may be r²SCAN's known excess of magnetism.", "In r²SCAN+rVV10 the program warned of: unconfirmed state.", "In RPBE the program warned of: unconfirmed state.", "In rev-vdW-DF2 the program warned of: unconfirmed state."]}}, "notes_on_the_results": {"doubts": ["It's magnetic in r²SCAN+rVV10 (9.5 μB over all atoms) but hardly or not at all in RPBE, so that may be r²SCAN's known excess of magnetism."]}}, {"leaves_as": "RuF₅(g)", "its_unpaired_electrons_in_r²SCAN+rVV10": 3, "energy_eV": {"r²SCAN+rVV10": 6.23, "RPBE": 2.96, "rev-vdW-DF2": 5.56}, "methods_on_the_sign": "they agree", "bonds_cut": {"Ru–Ru": 8, "Ru–F": 12}, "net_bonds_gained_by_the_rest": {"Ru–F": 2}, "its_ligands": "It had 3 of its 5 ligands, but by the net change it left 1 of those behind, and took 3 from other atoms.", "atoms_tried": 12, "largest_move_of_the_rest_Å": 0.68, "doubts": ["Some of these results are doubtful; see the notes after them."], "notes_on_the_results": {"doubts": ["It's magnetic in r²SCAN+rVV10 (11.0 μB over all atoms) but hardly or not at all in RPBE, so that may be r²SCAN's known excess of magnetism.", "In r²SCAN+rVV10 the program warned of: unconfirmed state.", "In RPBE the program warned of: unconfirmed state.", "In rev-vdW-DF2 the program warned of: unconfirmed state."]}}], "from_the_starting_surface": [{"leaves_as": "Ru(g)", "its_unpaired_electrons_in_r²SCAN+rVV10": 4, "energy_eV": {"r²SCAN+rVV10": 7.91, "RPBE": 6.92, "rev-vdW-DF2": 8.22}, "methods_on_the_sign": "they agree", "bonds_cut": {"Ru–Ru": 8}, "atoms_tried": 3, "largest_move_of_the_rest_Å": 0.07, "doubts": ["Some of these results are doubtful; see the notes after them."], "notes_on_the_results": {"doubts": ["It's magnetic in r²SCAN+rVV10 (13.0 μB over all atoms) but hardly or not at all in RPBE, so that may be r²SCAN's known excess of magnetism.", "In r²SCAN+rVV10 the program warned of: unconfirmed state.", "In RPBE the program warned of: unconfirmed state.", "In rev-vdW-DF2 the program warned of: unconfirmed state."]}}]}, "the_modified_layer": {"about": "All in r²SCAN+rVV10, as means over each group. For the surface's own atoms, two numbers are the values before and after the modification. Bonds are judged by distance. A back bond joins two of the starting surface's atoms, other than H and terminal groups, and counts as broken once it's 25% longer or another atom has gone into it. ICOHP (more negative for a stronger covalent bond, and not a bond energy) and the bond order ICOBI come from our DFT code's own, still provisional projection, and compare only between bonds of the same elements. Bader's charges are left out where their basins are in doubt. Löwdin's depend on the projection, and show only trends.", "added_atoms": [{"atoms": "8 F, bonded to 2 Ru", "height_over_those_Å": 1.55, "Bader_charge_e": -0.6, "Löwdin_charge_e": -0.47, "F–Ru": {"length_Å": 2.076, "range_Å": [2.04, 2.13], "ICOHP_eV": -2.23, "ICOBI": 0.26}}, {"atoms": "4 F, bonded to 3 Ru", "height_over_those_Å": 1.46, "Bader_charge_e": -0.61, "Löwdin_charge_e": -0.49, "F–Ru": {"length_Å": 2.215, "range_Å": [2.1, 2.53], "ICOHP_eV": -1.48, "ICOBI": 0.17}}], "lowest_and_highest_added_atom_over_the_starting_top_Å": [1.25, 1.72], "mean_distance_to_the_nearest_like_added_atom_Å": {"F": 2.76}, "the_surface's_atoms": [{"atoms": "8 Ru, bonded to 1 F of the added atoms", "rise_Å": -0.03, "Bader_charge_e": [-0.03, 0.28], "change_of_Löwdin_charge_e": 0.27, "back_bonds_an_atom": {"before": 10.0, "kept": 10.0}, "kept_back_bonds": {"to": "Ru", "length_Å": [2.642, 2.645], "ICOHP_eV": [-1.56, -1.52], "ICOBI": [0.337, 0.332]}}, {"atoms": "4 Ru, bonded to 2 F of the added atoms", "rise_Å": 0.06, "Bader_charge_e": [-0.04, 0.52], "change_of_Löwdin_charge_e": 0.44, "size_of_the_Hirshfeld_moment_μB": [0.75, 0.1], "back_bonds_an_atom": {"before": 8.0, "kept": 8.0}, "kept_back_bonds": {"to": "Ru", "length_Å": [2.627, 2.646], "ICOHP_eV": [-1.64, -1.45], "ICOBI": [0.386, 0.35]}}, {"atoms": "4 Ru, bonded to 3 F of the added atoms", "rise_Å": 0.1, "Bader_charge_e": [-0.04, 0.61], "change_of_Löwdin_charge_e": 0.51, "size_of_the_Hirshfeld_moment_μB": [0.75, 0.05], "back_bonds_an_atom": {"before": 8.0, "kept": 8.0}, "kept_back_bonds": {"to": "Ru", "length_Å": [2.627, 2.675], "ICOHP_eV": [-1.64, -1.38], "ICOBI": [0.386, 0.332]}}], "broken_back_bonds_in_the_cell": 0, "the_cell's_net_and_summed_absolute_moments_μB": {"before": [-0.0, 13.8], "after": [0.23, 7.5], "note": "6.4 of that last sum lies on the held atoms at the slab's back, and not in the modified layer."}}, "levels_eV": {"work_function_before_and_after": {"r²SCAN+rVV10": [4.86, 6.89], "RPBE": [4.57, 6.46], "rev-vdW-DF2": [5.01, 6.85]}, "its_change": {"r²SCAN+rVV10": 2.03, "RPBE": 1.9, "rev-vdW-DF2": 1.84}}, "other_structures": {"others_that_r²SCAN+rVV10_relaxed_to_within_0.01_to_0.2_eV_a_cell": 3, "some_with_other_sites_or_bonds (which needn't be the next lowest)": [{"r²SCAN+rVV10_energy_above_this_one_eV_a_cell": 0.06, "added_atoms": "8 F bonded to 3 Ru; 4 F bonded to 2 Ru. Broken bonds of the surface's own: 0."}, {"r²SCAN+rVV10_energy_above_this_one_eV_a_cell": 0.35, "added_atoms": "10 F bonded to 2 Ru; 2 F bonded to 3 Ru. Broken bonds of the surface's own: 8. New ones: 3."}]}, "structure": {"about": "Relaxed in r²SCAN+rVV10, in Cartesian Å, and without its 32 deepest atoms.", "cell": [[10.788, 0.0, 0.0], [0.0, 8.504, 0.0], [0.0, 0.0, 27.0]], "added": ["F 9.43 3.18 11.36", "F 4.05 7.47 11.26", "F 6.72 3.19 11.24", "F 1.35 3.20 11.22", "F 9.84 0.37 10.91", "F 6.79 0.25 10.91", "F 9.00 5.99 10.91", "F 1.26 6.14 10.90", "F 3.74 4.68 10.89", "F 4.20 1.80 10.89", "F 6.27 5.86 10.89", "F 1.79 0.51 10.88"], "others": ["Ru 8.16 3.18 9.76", "Ru 10.70 3.19 9.76", "Ru 5.44 7.40 9.75", "Ru 2.64 7.48 9.75", "Ru 2.76 3.21 9.73", "Ru 5.37 3.16 9.70", "Ru 8.11 7.43 9.64", "Ru 10.77 7.45 9.63", "Ru 9.42 5.33 8.95", "Ru 9.45 1.05 8.95", "Ru 1.36 1.10 8.93", "Ru 6.72 5.29 8.93", "Ru 6.76 1.04 8.92", "Ru 1.33 5.33 8.92", "Ru 4.03 5.34 8.92", "Ru 4.06 1.04 8.91", "Ru 1.35 3.20 7.45", "Ru 4.05 7.44 7.45", "Ru 6.74 3.18 7.44", "Ru 9.44 3.19 7.44", "Ru 1.34 7.45 7.40", "Ru 6.75 7.43 7.39", "Ru 9.44 7.44 7.39", "Ru 4.05 3.19 7.39", "Ru 5.40 1.05 6.66", "Ru 0.00 5.31 6.66", "Ru 2.69 5.33 6.66", "Ru 8.09 1.07 6.66", "Ru 2.70 1.06 6.66", "Ru 5.39 5.31 6.65", "Ru 0.01 1.08 6.65", "Ru 8.08 5.30 6.65"]}, "notes_on_the_results": {"doubts": ["It's magnetic in r²SCAN+rVV10 (7.5 μB over all atoms) but hardly or not at all in RPBE, so that may be r²SCAN's known excess of magnetism.", "Of the starting surface: It's magnetic in r²SCAN+rVV10 (13.8 μB over all atoms) but hardly or not at all in RPBE, so that may be r²SCAN's known excess of magnetism."]}, "run_times": ["r²SCAN+rVV10 relaxation of the starting surface in our DFT code, with other functionals' single points (64 atoms): 5,924 s on 16 vCPUs (AMD EPYC).", "r²SCAN+rVV10 relaxations of a gas in our DFT code, with other functionals' single points, 7 runs (1 to 6 atoms): 29 to 1,851 s each on 8 vCPUs (AMD EPYC).", "relaxations with the treatment undone, on the learned potential PET-MAD-S (1.6): 19 s on 32 vCPUs (AMD EPYC).", "r²SCAN+rVV10 relaxations of the surfaces that products leave behind, in our DFT code, with other functionals' single points, 2 runs (63 to 71 atoms): 2,002 to 10,210 s each on 32 vCPUs (AMD EPYC).", "basin hopping on the learned potentials PET-MAD-XS and PET-MAD-S (1.6), 2 runs (76 atoms): 1,174 to 1,647 s each on 16 vCPUs (AMD EPYC).", "random changes to structures, with no calculation: 4 s on 4 vCPUs (AMD EPYC).", "relaxations with a learned potential, and not DFT, 3 runs (76 atoms): 1 to 18 s each on one shared H100.", "r²SCAN+rVV10 relaxations of a coverage's candidates in our DFT code, with other functionals' single points (76 atoms): 19,516 s on 32 vCPUs (Intel Xeon)."]}